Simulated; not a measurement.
{"formula": "Rb2MgZr2Te6", "space_group": "C2/m", "property": "Bader charges", "method": {"name": "r²SCAN+rVV10, with Bader's analysis of the density", "program": "our DFT code", "known_error": "In our tests on over 100 crystals, our DFT code's and VASP's mean charges of an element differed by 0.01 e in the median, and by about 0.3 e at most, in perchlorates, where our DFT code's match a calculation with all the electrons."}, "notes": ["A Bader charge is not an oxidation state: in a salt it's usually smaller, and in an alloy it also counts how the atoms share the space.", "Our own script averages the atoms' charges, and gives any maximum of the density on a bond between two like atoms of a non-metal or metalloid to those atoms.", "The values leave out spin–orbit coupling.", "The remaining notes are on the crystal's structure and ground state.", "Without spin–orbit coupling, a narrow gap in r²SCAN+rVV10 of a compound of Sb, Te, Hg or Tl can be too wide as well as too narrow.", "With spin–orbit coupling a gap in r²SCAN+rVV10 is usually too narrow, so it needn't be nearer the real one than the gap without."], "structure": {"cell": {"a": 7.265, "b": 12.579, "c": 8.954, "beta": 105.5}, "sites": [["Rb", "4g", 0, 0.165, 0], ["Mg", "2c", 0, 0, 0.5], ["Zr", "4h", 0, 0.3325, 0.5], ["Te", "4i", 0.28, 0, 0.3064], ["Te", "8j", 0.2335, 0.1677, 0.6925]], "relaxed_in": "r²SCAN+rVV10", "starting_structure": "a calculated one from the Alexandria database"}, "values": {"mean_charges_e": {"Rb": 0.79, "Mg": 1.65, "Zr": 1.86, "Te": -1.16}, "mean_basin_volumes_Å3": {"Rb": 30.2, "Mg": 6.8, "Zr": 15.2, "Te": 47.1}}, "ground_state": {"method": "r²SCAN+rVV10", "program": "our DFT code", "energy_above_hull_meV_per_atom": 16, "magnetic_order": "none"}, "notes_on_the_results": {"notes": ["The basins leave out 4% of the cell, where the density is under 0.001 electrons per bohr³."]}, "run_times": {"this_property": ["Our DFT code, r²SCAN+rVV10 single point with Bader charges (11 atoms, 100 k-points): 28 s on 16 vCPUs (Intel Xeon)."]}}